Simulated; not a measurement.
{"formula": "CaCoCmO4", "space_group": "I4mm", "property": "magnetic ground state among collinear orders", "method": {"name": "r²SCAN+U (U = 2.3 eV on Co)", "program": "dft", "known_error": "On oxides and halides with a U in our tests, it told rightly whether a magnet has a net moment or is an antiferromagnet in 158 of 184, missed measured ordered moments by 0.3 μB on average, and gave an order to 10 of 11 that really have none."}, "notes": ["The moments are spins alone, and a site's is that within a sphere whose radius is about 0.4 of its atom's shortest bond.", "The values with spin–orbit coupling rest on a further run, with no atom moved and the spins started along c. All the others leave it out.", "Nearly all the compounds of Cm from which the hull is built are copies of like elements' compounds, so a missing competing phase is likelier than usual.", "The fillings of the 5f orbitals in these states weren't compared, so some of the difference between them may not be a coupling of the spins.", "In our tests on oxides, the gap in r²SCAN with a U missed measured ones by 0.5 eV on average, and was about as often too wide as too narrow.", "With spin–orbit coupling a gap in r²SCAN+U is usually too narrow, so it needn't be nearer the real one than the gap without."], "caution": "Some of these results are doubtful; see the notes after them.", "values": {"magnetic_order": "antiferromagnetic", "kind_of_order_is_decided_in_this_method": true, "net_moment_μB_per_formula_unit": 0.0, "site_moments_μB": {"Cm": [6.32, -6.32]}, "with_spin_orbit": {"sizes_of_spin_moments_μB": {"Cm": 6.13}}, "without_it_on_the_same_k_points": {"sizes_of_spin_moments_μB": {"Cm": 6.32}}, "list_of_orders": [{"order": "the ground state's order (spins opposed in all of the Cm–Cm pairs at 3.72 Å, none at 5.26 Å and half at 6.48 Å)", "energy_meV_per_magnetic_atom": -11.9}, {"order": "spins opposed in half of the Cm–Cm pairs at 3.72 Å, all at 5.26 Å and half at 6.48 Å", "energy_meV_per_magnetic_atom": -6.2}, {"order": "spins opposed in none of the Cm–Cm pairs at 3.72 Å, none at 5.26 Å and all at 6.48 Å", "energy_meV_per_magnetic_atom": -0.6}, {"order": "parallel spins", "energy_meV_per_magnetic_atom": 0}]}, "structure": {"cell": {"a": 3.724, "c": 11.863}, "sites": [["Ca", "2a", 0, 0, 0], ["Co", "2a", 0, 0, 0.3654], ["Cm", "2a", 0, 0, 0.7197], ["O", "2a", 0, 0, 0.1939], ["O", "2a", 0, 0, 0.5277], ["O", "4b", 0, 0.5, 0.3563]], "relaxed_in": "r²SCAN+U (U = 2.3 eV on Co)", "starting_structure": "a guess, made by putting other elements into another crystal's structure, with its cell estimated from like compounds, by learned potentials and a fit to DFT's volumes"}, "ground_state": {"method": "r²SCAN+U", "program": "dft", "energy_above_hull_meV_per_atom": 33}, "notes_on_the_results": {"notes": ["By their coarse meshes of k-points, the list's energies can be several meV off.", "One compound that might be among its lowest competing phases, Co₃Cm₄O₁₀ (structure by analogy, space group P2_1/c, with 68 atoms in its primitive cell), went uncalculated, so the energy above the hull may be too low.", "Spins are opposed in all of the Cm–Cm pairs at 3.72 Å and in none at 5.27 Å. The spins form alternating (110) layers, 2.6 Å apart. The pairs that O bridges at over 140° are Cm–O–Cm at 5.27 Å (167°), all parallel.", "This is the lowest state found from ten collinear starts. The list's distances and energies, per Cm, are from rougher runs with fewer k-points, on the structure relaxed from parallel spins. With the two compared states relaxed and with the full k-points, this state lies 34 meV per Cm below parallel spins.", "A run that starts from free atoms' orbitals, with high parallel spins, ends instead in a metal. Before DFT's relaxation, which may have begun from a structure that a learned potential had relaxed, that lies 66 meV per atom above the lowest state that a search of the orbitals finds."]}}